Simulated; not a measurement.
{"formula": "K2Zn3(SeO3)4", "space_group": "C2/c", "property": "orbital make-up of the electronic states", "method": {"name": "r²SCAN, with Löwdin's projections of the states", "program": "our DFT code", "known_error": "In our tests on 61 crystals, our DFT code and VASP agreed within 0.05 eV on a centre and 1 point on a share nine times in ten, but another choice of orbitals often changes a share by 10 to 60% of itself, and typically moves a centre by 0.1 eV, or by 0.3 for an early metal's d and 0.7 for a metal's p."}, "notes": ["Our DFT code projects the states on free atoms' orbitals, made orthogonal by Löwdin's method, and our own script averages over energy, so counts and shares are approximate.", "A shell's centre is the mean energy of the middle 80% of its filled states, over all its element's atoms, and its marks are the means around their 10% and 90% points. Its count includes its share of the bonds, so a formally empty shell has one too.", "What a shell has below the lowest energy that is counted, as in the 2s bands of N, O and F, is left out, so its count can be short.", "In our tests against measurement (in arXiv:1505.05245 and arXiv:2007.11150), r²SCAN put the d states of Zn and Cd 1.6 to 3.2 eV too high.", "Energies are from the valence-band top, and states are counted down to −12 eV, or −17 for K 3p and Zn 3d. A shell may have gaps between its marks, so its centre is a mean and needn't be a level. Weight in a distant band can pull a mark far out, and the centre too.", "The shares of the highest filled and the lowest empty state are means over any states that are degenerate with them. Those within 0.3 eV can differ, since a flatter band nearby can outweigh that state.", "The rest of the states lies in shells that aren't named, such as most elements' outer s, or in no orbital, as between the atoms. Most metals' empty p shells aren't projected on, so their neighbours' counts and shares take in part of that weight.", "These states are calculated without spin–orbit coupling, which would split Se 4p.", "The remaining notes are on the crystal's structure and ground state.", "The gap in r²SCAN is typically 20 to 30% too narrow, by our tests."], "values": {"filled_shells": {"K 3p": {"electrons_per_atom": 6.0, "centre_eV": -11.33, "lower_mark_eV": -11.5, "upper_mark_eV": -11.0}, "Zn 3d": {"electrons_per_atom": 9.9, "centre_eV": -4.29, "lower_mark_eV": -5.6, "upper_mark_eV": -2.3}, "Se 4p": {"electrons_per_atom": 2.1, "centre_eV": -4.67, "lower_mark_eV": -6.6, "upper_mark_eV": -1.2}, "O 2p": {"electrons_per_atom": 5.0, "centre_eV": -2.62, "lower_mark_eV": -6.3, "upper_mark_eV": -0.6}}, "shares_within_0.3_eV_of_the_valence_band_top_percent": {"O 2p": 73, "Se 4p": 9, "Zn 3d": 7, "the rest": 11}, "shares_within_0.3_eV_of_the_conduction_band_bottom_percent": {"Se 4p": 45, "O 2p": 24, "the rest": 31}, "shares_of_the_highest_filled_state_percent": {"O 2p": 71, "Se 4p": 10, "Zn 3d": 7, "the rest": 12}, "shares_of_the_lowest_empty_state_percent": {"Se 4p": 45, "O 2p": 25, "the rest": 31}}, "structure": {"cell": {"a": 11.438, "b": 8.662, "c": 13.706, "beta": 93.16}, "sites": [["K", "8f", 0.2115, 0.01, 0.4812], ["Zn", "4e", 0, 0.005, 0.25], ["Zn", "8f", 0.0264, 0.3484, 0.3989], ["Se", "8f", 0.0204, 0.3025, 0.6308], ["Se", "8f", 0.1975, 0.216, 0.2208], ["O", "8f", 0.0645, 0.1452, 0.8549], ["O", "8f", 0.082, 0.4363, 0.9073], ["O", "8f", 0.0872, 0.2669, 0.5246], ["O", "8f", 0.1131, 0.2021, 0.3215], ["O", "8f", 0.1353, 0.3629, 0.1526], ["O", "8f", 0.1386, 0.0569, 0.166]], "relaxed_in": "r²SCAN", "starting_structure": "a calculated one from the Materials Project"}, "ground_state": {"method": "r²SCAN", "program": "our DFT code", "energy_above_hull_meV_per_atom": 0, "magnetic_order": "none"}, "notes_on_the_results": {"notes": ["The highest energy at which K 3p holds most of the states is −11.25 eV, and the next band begins 0.30 eV above that."]}, "run_times": {"this_property": ["Our DFT code, r²SCAN single point with density of states (42 atoms, 48 k-points, 256-point k-mesh for the density of states): 2.2 min on 16 vCPUs (AMD EPYC)."]}}